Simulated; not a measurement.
{"formula": "YSe2S", "space_group": "Cmcm", "property": "electric field gradients and quadrupole couplings", "method": {"name": "r²SCAN+rVV10", "program": "dft", "known_error": "In our tests on 74 crystals, 83 quadrupole couplings of various elements lay typically 10% from the measured ones, and within 25% four times in five, though small ones can be far off."}, "notes": ["The gradients are for atoms at rest. Vzz is the tensor's principal value of largest size. A coupling is the size of eQVzz/h, for the isotope's tabulated quadrupole moment Q (Stone, IAEA, INDC(NDS)-0833, 2021). A site's number counts its element's sites in the structure's order."], "caution": "Some of these results are doubtful; see the notes after them.", "structure": {"cell": {"a": 3.833, "b": 23.759, "c": 3.844}, "sites": [["Y", "4c", 0, 0.1757, 0.25], ["Se", "4c", 0, 0.5742, 0.25], ["Se", "4c", 0, 0.9258, 0.25], ["S", "4c", 0, 0.2946, 0.25]], "relaxed_in": "r²SCAN+rVV10", "starting_structure": "a calculated one from the Alexandria database"}, "values": {"sites": {"Y": {"Vzz_1e21_V_per_m2": 1.36, "asymmetry": 0.0}, "Se1": {"Vzz_1e21_V_per_m2": -44.8, "asymmetry": 0.06}, "Se2": {"Vzz_1e21_V_per_m2": -44.9, "asymmetry": 0.05}, "S": {"Vzz_1e21_V_per_m2": -2.81, "asymmetry": 0.03, "Vzz_axis": "along b (towards a neighbouring Y)", "isotope": "33S", "quadrupole_coupling_size_MHz": 4.72, "highest_NQR_line_MHz": 2.36}}}, "ground_state": {"method": "r²SCAN+rVV10", "program": "dft", "energy_above_hull_meV_per_atom": 0, "magnetic_order": "none"}, "notes_on_the_results": {"notes": ["By Löwdin's projections, S's p orbital along the axis of Vzz holds 1.64 electrons, and the two across it 1.58 each on average. These counts move charge from anions to cations, so they compare only between sites with like neighbours, and to about 0.03 electron. In our tests an imbalance of under 0.2 electron followed the gradient poorly.", "At Y, Se1 and Se2, a coarser mesh of k-points may change the gradient by up to a quarter, or by 0.04 × 10²¹ V/m² where it is small."]}, "run_times": {"this_property": ["r²SCAN+rVV10 single point with electric field gradients, 2 runs (8 atoms): 14 s (1,512 k-points) and 19 s (2,700 k-points) on 16 vCPUs (AMD EPYC).", "r²SCAN+rVV10 single point (8 atoms, 640 k-points): 11 s on 16 vCPUs (AMD EPYC).", "Together these used 12 vCPU-minutes."]}}